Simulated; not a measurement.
{"material": "amorphous SiO₂/largely crystalline HfO₂ with an oxide layer of 75% Pa and 25% Eu", "family": "dipole layers between amorphous silica and largely crystalline hafnia", "design": {"dopant": "Pa", "codopant": "Eu", "share": 25}, "added_cations_1e14_per_cm2": {"Eu": 1.81, "Pa": 5.44}, "method": "Learned potentials made this structure. NEP89 quenched the two films, and PET-MAD relaxed them, and then, with every mass set to 25 u, melted the middle of the stack at 5000 K, held it at 3200 K for 4.5 ps, cooled it to 1400 K in 9 ps and then to 100 K, and relaxed it. r²SCAN in VASP at 420 eV (PAW, Γ point, dipole correction) then relaxed it for up to 12 steps, towards 0.12 eV/Å. Atoms tagged 0 stayed where the potentials put them, and those tagged 2 moved as one body. A threshold shift is the vacuum step of a blank, which is the same stack with a layer of HfO₂, less this stack's. The learned potential is poor for open 4f shells, so it melted Y in place of Eu, and only the DFT relaxation tells the two apart. There Eu is trivalent, with its 4f electrons held in the core, so their levels are left out of the gap. Our DFT code has no PAW file of Eu, Gd or Yb with 4f in the core, so VASP calculated these cells. The undoped ones are our DFT code's.", "check_against_measurements": "This method missed its check: for six elements, differences between mean shifts were 0.32 V off, where 0.25 was allowed and predicting no change gives 0.44. That supports a large change's direction, and not its size. The other quantities are unchecked. No measured shift was compared for Eu. No measured shift was compared for Pa.", "limits": "There is no silicon channel, gate metal or fixed charge, and the layer was put at the interface by hand. The potentials have no explicit long-range electrostatics. PET-MAD's energies favour large dipoles more than r²SCAN's do, so it probably exaggerates differences between layers. The slab's free faces can set its gap. The melt's height is fixed by an assumed volume for each oxide, which the added thickness mostly repeats.", "note": "This is one small glass. Its step scatters from glass to glass by 0.6 to 1.2 V, depending on the layer, so only the mean of many is a prediction. A state's shares are of its weight inside VASP's PAW spheres, and another division would give other shares.", "zero_of_the_shifts": "The blank only adds HfO₂ to HfO₂, which should shift nothing, yet its vacuum step lies 0.26 ± 0.05 V from that of the stack with no layer, for an unknown cause. So the zero of these shifts is unsure by about that much, and those from the blank were mostly more negative than the measured ones.", "threshold_shift_of_all_cells_V": {"mean": -0.34, "standard_error": 0.055, "cells": 128, "mean_from_the_stack_with_no_layer": -0.075}, "r2SCAN": {"vacuum_step_hafnia_less_silica_eV": -1.917, "slab_gap_eV": 2.905, "highest_filled_state_shares": {"O": 0.94, "Si": 0.0, "Hf": 0.0, "Eu": 0.05, "Pa": 0.01}, "lowest_empty_state_shares": {"O": 0.01, "Si": 0.0, "Hf": 0.0, "Eu": 0.0, "Pa": 0.99}, "threshold_shift_V": 0.641, "largest_force_left_eV_per_angstrom": 0.376, "dopants": {"Eu": {"effective_coordination_number": 4.97, "oxygen_bond_angstrom": 2.278, "share_of_its_oxygens_on_Si": 0.55, "share_of_its_oxygens_on_Hf": 0.27}, "Pa": {"effective_coordination_number": 5.22, "oxygen_bond_angstrom": 2.165, "share_of_its_oxygens_on_Si": 0.25, "share_of_its_oxygens_on_Hf": 0.61}}, "Si_O_Si_bridges": 41, "oxygens_on_one_Si": 14, "O_O_bonds": 0}, "structure_from_the_learned_potentials": {"cell_angstrom": [10.5, 10.5, 30.0], "elements": "O O O O O O Si O Si Si Si O O O O O Si Si Si O O O O O O Si Si Si O O O Si O O O O Si O O O O Si O O O O Si Si O O Si Si O O Si O O O O O Si Si Si Si O O O Si O O O Si O O Hf O O Hf Hf Hf O O O Hf O O O O Hf O O O Hf O O Hf O O O O Hf O Hf O O Hf O O O O O O Hf Hf Hf O Hf Hf O O O Hf Hf O Hf O O O Hf O Hf O O O O O O O O Hf Hf O O Hf O Eu O O O O O O Eu Pa Pa O Pa Pa O O O Pa O Pa O O O O O O", "tags": "01000110010010111010110110011101111010000110111101110000110000011010101022221112112112212212212122211122122221112211111112221112121121212122221111111111111111111111111111", "positions_angstrom": [[2.609, 7.785, 8.4], [1.937, 4.721, 19.05], [5.663, 5.964, 8.617], [4.306, 8.141, 6.452], [8.296, 1.01, 6.289], [6.054, 7.412, 13.984], [8.568, 1.736, 12.141], [8.242, 5.737, 7.612], [5.286, 4.387, 8.551], [8.74, 4.023, 14.281], [10.488, 8.053, 6.566], [6.395, 3.799, 7.542], [0.994, 8.949, 13.003], [2.153, 3.563, 5.832], [5.435, 3.643, 10.012], [0.942, 9.718, 9.843], [1.16, 5.492, 10.905], [8.825, 5.439, 6.126], [1.232, 8.161, 9.269], [3.838, 4.085, 7.889], [5.002, 1.05, 10.405], [8.771, 7.525, 14.171], [0.274, 1.742, 6.122], [7.082, 2.045, 11.54], [0.186, 2.178, 20.74], [6.728, 1.001, 6.619], [0.624, 3.317, 6.366], [0.592, 5.371, 15.718], [7.663, 7.101, 9.874], [9.555, 1.067, 10.968], [6.477, 1.127, 8.247], [5.828, 0.152, 9.366], [9.731, 9.645, 15.355], [6.962, 9.745, 10.062], [3.142, 0.018, 13.425], [6.797, 8.0, 7.636], [0.966, 3.581, 9.482], [1.538, 8.068, 6.048], [9.853, 0.628, 8.317], [2.889, 5.972, 6.377], [6.051, 10.086, 6.195], [7.439, 6.786, 14.577], [1.108, 1.981, 9.789], [4.785, 4.361, 5.472], [2.097, 8.962, 15.325], [2.226, 4.505, 10.024], [2.46, 9.075, 13.689], [0.112, 0.673, 9.756], [9.567, 6.902, 5.828], [10.402, 4.527, 10.337], [4.952, 7.246, 12.768], [7.179, 8.331, 10.836], [9.976, 4.324, 5.797], [4.895, 9.647, 8.517], [7.15, 6.618, 8.43], [6.222, 2.207, 5.635], [7.484, 5.153, 14.291], [1.134, 7.067, 10.454], [7.487, 4.775, 5.363], [0.604, 3.731, 7.921], [3.409, 4.463, 6.355], [5.507, 8.925, 7.198], [6.265, 3.812, 5.921], [5.523, 2.428, 11.122], [7.07, 7.001, 16.158], [0.049, 7.833, 8.218], [8.959, 3.158, 12.888], [2.859, 7.511, 6.817], [8.437, 8.612, 11.778], [9.984, 9.557, 6.217], [5.744, 7.942, 11.514], [9.77, 0.587, 6.71], [8.936, 3.582, 22.623], [1.944, 8.833, 22.63], [7.187, 10.246, 23.108], [3.687, 1.187, 24.637], [8.882, 7.121, 18.89], [3.671, 0.855, 19.136], [1.922, 3.384, 20.603], [5.438, 2.334, 24.211], [2.473, 2.396, 14.664], [5.394, 5.045, 19.249], [3.692, 8.878, 24.588], [0.227, 0.762, 19.205], [4.816, 3.627, 14.99], [1.94, 6.111, 22.82], [7.19, 6.437, 24.632], [6.323, 1.073, 14.626], [7.188, 4.996, 23.107], [1.939, 3.583, 22.626], [3.748, 4.141, 17.473], [5.442, 3.58, 22.624], [3.688, 10.246, 23.111], [7.28, 7.411, 20.896], [8.938, 8.831, 22.626], [7.29, 5.888, 19.401], [0.19, 6.437, 24.634], [5.437, 0.859, 22.822], [7.189, 1.188, 24.633], [0.19, 9.987, 20.93], [9.555, 9.117, 13.293], [0.252, 7.436, 20.668], [8.938, 2.334, 24.208], [3.69, 3.629, 24.582], [6.176, 7.604, 18.743], [1.941, 7.582, 24.212], [1.939, 0.861, 22.822], [0.188, 1.189, 24.635], [3.691, 6.435, 24.633], [1.887, 2.084, 18.916], [0.526, 0.824, 17.063], [3.612, 4.711, 20.973], [0.189, 10.248, 23.111], [3.689, 4.996, 23.106], [9.052, 8.53, 20.459], [7.156, 4.805, 17.523], [5.368, 3.405, 20.521], [3.584, 5.93, 18.908], [7.195, 4.666, 21.018], [8.871, 1.611, 18.99], [7.088, 2.195, 20.727], [5.44, 7.583, 24.208], [1.939, 2.334, 24.21], [0.188, 8.879, 24.586], [5.536, 8.583, 20.502], [3.678, 9.958, 20.955], [8.953, 4.55, 19.159], [8.939, 0.858, 22.82], [2.026, 8.599, 20.442], [5.437, 8.831, 22.623], [6.99, 0.798, 19.108], [7.272, 9.961, 20.668], [5.44, 6.108, 22.818], [0.244, 4.718, 20.988], [7.186, 8.88, 24.583], [0.309, 6.801, 16.504], [7.189, 3.63, 24.584], [5.195, 9.935, 18.913], [0.186, 3.63, 24.581], [0.189, 4.998, 23.108], [8.94, 7.583, 24.211], [8.94, 6.11, 22.82], [1.874, 7.31, 18.699], [8.892, 3.149, 20.583], [7.223, 10.399, 17.269], [3.123, 4.377, 13.303], [5.426, 2.065, 18.854], [4.353, 6.71, 17.145], [9.831, 9.43, 18.592], [1.467, 5.364, 12.439], [4.609, 5.709, 12.633], [3.522, 1.322, 17.012], [8.324, 0.915, 15.598], [0.14, 5.901, 18.926], [0.652, 9.102, 16.81], [8.728, 0.572, 13.315], [2.115, 2.86, 16.737], [5.578, 4.83, 16.419], [8.427, 3.002, 15.471], [0.378, 4.3, 16.993], [4.574, 2.643, 12.426], [5.694, 8.604, 16.929], [4.746, 9.643, 15.654], [4.405, 1.334, 14.46], [3.573, 8.01, 13.201], [3.674, 2.18, 20.689], [2.032, 9.965, 18.905], [10.038, 4.951, 14.574], [3.826, 7.442, 20.328], [2.103, 5.029, 15.269]]}, "structure_after_r2SCAN": {"cell_angstrom": [10.5, 10.5, 30.0], "elements": "O O O O O O Si O Si Si Si O O O O O Si Si Si O O O O O O Si Si Si O O O Si O O O O Si O O O O Si O O O O Si Si O O Si Si O O Si O O O O O Si Si Si Si O O O Si O O O Si O O Hf O O Hf Hf Hf O O O Hf O O O O Hf O O O Hf O O Hf O O O O Hf O Hf O O Hf O O O O O O Hf Hf Hf O Hf Hf O O O Hf Hf O Hf O O O Hf O Hf O O O O O O O O Hf Hf O O Hf O Eu O O O O O O Eu Pa Pa O Pa Pa O O O Pa O Pa O O O O O O", "tags": "01000110010010111010110110011101111010000110111101110000110000011010101022221112112112212212212122211122122221112211111112221112121121212122221111111111111111111111111111", "positions_angstrom": [[2.609, 7.785, 8.4], [2.655, 4.544, 18.758], [5.663, 5.964, 8.617], [4.306, 8.141, 6.452], [8.296, 1.01, 6.289], [6.41, 7.39, 14.195], [8.805, 1.756, 12.058], [8.242, 5.737, 7.612], [5.286, 4.387, 8.551], [9.059, 4.063, 14.216], [10.488, 8.053, 6.566], [6.395, 3.799, 7.542], [1.429, 8.978, 12.767], [2.153, 3.563, 5.832], [5.497, 3.626, 10.012], [1.025, 9.71, 9.794], [1.323, 5.454, 10.896], [8.825, 5.439, 6.126], [1.243, 8.135, 9.262], [3.838, 4.085, 7.889], [5.153, 1.024, 10.456], [9.183, 7.508, 13.616], [0.274, 1.742, 6.122], [7.338, 2.096, 11.441], [0.866, 2.112, 20.547], [6.728, 1.001, 6.619], [0.624, 3.317, 6.366], [1.03, 5.277, 15.65], [7.747, 7.078, 9.851], [9.791, 1.149, 10.904], [6.477, 1.127, 8.247], [5.878, 0.12, 9.351], [10.152, 9.56, 15.074], [7.045, 9.724, 9.982], [3.618, -0.07, 13.279], [6.797, 8.0, 7.636], [1.092, 3.559, 9.443], [1.538, 8.068, 6.048], [9.853, 0.628, 8.317], [2.889, 5.972, 6.377], [6.051, 10.086, 6.195], [7.98, 6.926, 14.438], [1.301, 1.947, 9.639], [4.785, 4.361, 5.472], [2.463, 8.925, 15.148], [2.354, 4.516, 9.939], [2.854, 9.028, 13.539], [0.256, 0.678, 9.664], [9.567, 6.902, 5.828], [10.568, 4.424, 10.436], [5.392, 7.217, 12.873], [7.495, 8.392, 10.771], [9.976, 4.324, 5.797], [4.895, 9.647, 8.517], [7.15, 6.618, 8.43], [6.222, 2.207, 5.635], [7.917, 5.286, 14.186], [1.158, 7.022, 10.439], [7.487, 4.775, 5.363], [0.604, 3.731, 7.921], [3.409, 4.463, 6.355], [5.507, 8.925, 7.198], [6.265, 3.812, 5.921], [5.741, 2.408, 11.095], [8.039, 7.353, 15.991], [0.049, 7.833, 8.218], [9.235, 3.131, 12.889], [2.859, 7.511, 6.817], [8.89, 8.823, 11.428], [9.984, 9.557, 6.217], [6.242, 8.027, 11.754], [9.77, 0.587, 6.71], [9.656, 3.477, 22.409], [2.663, 8.728, 22.416], [7.906, 10.141, 22.894], [4.406, 1.082, 24.423], [9.626, 7.029, 18.783], [4.336, 0.759, 18.922], [2.626, 3.27, 20.385], [6.158, 2.229, 23.997], [2.884, 2.269, 14.723], [6.15, 5.011, 19.222], [4.411, 8.773, 24.374], [0.888, 0.679, 19.064], [5.098, 3.561, 15.021], [2.659, 6.006, 22.606], [7.909, 6.332, 24.418], [6.784, 1.118, 14.63], [7.908, 4.891, 22.893], [2.658, 3.478, 22.412], [4.642, 4.071, 17.474], [6.161, 3.475, 22.41], [4.407, 10.141, 22.898], [7.97, 7.332, 20.745], [9.658, 8.726, 22.412], [7.996, 5.854, 19.259], [0.909, 6.332, 24.42], [6.156, 0.754, 22.608], [7.908, 1.083, 24.419], [0.898, 9.913, 20.752], [9.99, 9.19, 13.001], [0.981, 7.37, 20.478], [9.657, 2.229, 23.994], [4.409, 3.524, 24.368], [6.906, 7.573, 18.583], [2.66, 7.477, 23.998], [2.658, 0.756, 22.608], [0.907, 1.084, 24.421], [4.41, 6.33, 24.419], [2.544, 1.957, 18.703], [0.952, 0.624, 16.897], [4.272, 4.61, 20.752], [0.908, 10.142, 22.897], [4.408, 4.891, 22.892], [9.759, 8.443, 20.296], [7.81, 5.106, 17.296], [6.073, 3.31, 20.328], [4.327, 5.805, 18.737], [7.947, 4.552, 20.843], [9.533, 1.558, 18.815], [7.771, 2.095, 20.557], [6.159, 7.478, 23.994], [2.658, 2.228, 23.996], [0.907, 8.774, 24.372], [6.242, 8.501, 20.308], [4.368, 9.879, 20.736], [9.62, 4.483, 18.991], [9.658, 0.753, 22.606], [2.754, 8.495, 20.228], [6.156, 8.726, 22.409], [7.682, 0.705, 18.968], [7.971, 9.874, 20.499], [6.159, 6.003, 22.604], [0.998, 4.649, 20.758], [7.905, 8.774, 24.369], [0.798, 6.731, 16.375], [7.908, 3.525, 24.37], [5.876, 9.853, 18.712], [0.905, 3.525, 24.367], [0.908, 4.893, 22.894], [9.659, 7.478, 23.997], [9.659, 6.005, 22.606], [2.617, 7.129, 18.568], [9.547, 3.064, 20.385], [7.855, 10.338, 17.105], [3.542, 4.314, 13.186], [6.134, 1.958, 18.692], [5.184, 6.547, 16.974], [10.368, 9.404, 18.511], [1.81, 5.36, 12.395], [5.147, 5.664, 12.683], [4.212, 1.362, 16.844], [8.87, 0.97, 15.496], [0.854, 5.794, 18.809], [1.01, 9.047, 16.612], [9.043, 0.567, 13.196], [2.908, 3.061, 16.66], [6.344, 4.632, 16.157], [8.463, 3.183, 15.431], [0.909, 4.215, 16.914], [4.925, 2.57, 12.489], [6.368, 8.537, 16.763], [5.184, 9.626, 15.606], [4.833, 1.134, 14.497], [3.945, 7.888, 13.182], [4.36, 2.092, 20.455], [2.663, 9.859, 18.702], [10.447, 4.832, 14.54], [4.561, 7.369, 20.131], [2.572, 4.959, 15.226]]}, "run_times": ["melt and quench of 2 cells with the learned potential PET-MAD, 64 runs (170 atoms): 2,748 to 5,863 s each on 4 vCPUs (AMD EPYC, Intel Xeon).", "r²SCAN relaxation in VASP, 128 runs (170 atoms): 1,240 to 6,112 s each on 16 vCPUs (AMD EPYC, Intel Xeon).", "HSE06 single point in VASP, 4 runs (170 atoms): 1,778 to 3,280 s each on 16 vCPUs (AMD EPYC)."]}